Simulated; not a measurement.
{"formula": "BaAgCuSe2", "space_group": "Cmme", "property": "band gap under pressure", "method": {"name": "r²SCAN+rVV10, from cells of slightly less and more volume with the shape and atoms relaxed, at 0 K", "program": "dft", "known_error": "In our tests of r²SCAN on nine mostly stiff crystals without moments, the gap's dE/d ln V was on average 1.0 eV from the measured one and its dE/dP 7 meV per GPa, though a soft crystal's error per GPa can be many times that."}, "notes": ["The remaining notes are on the crystal's structure and ground state.", "r²SCAN+rVV10 puts Cu's and Ag's filled d levels too high, so such a compound's gap is typically 0.6 to 1.1 eV too narrow, and can close."], "caution": "Some of these results are doubtful; see the notes after them.", "structure": {"cell": {"a": 5.942, "b": 14.161, "c": 5.688}, "sites": [["Ag", "4a", 0.25, 0, 0], ["Ba", "4g", 0, 0.25, 0.245], ["Cu", "4d", 0, 0, 0.5], ["Se", "8m", 0, 0.1277, 0.7432]], "relaxed_in": "r²SCAN+rVV10", "starting_structure": "a calculated one from the Alexandria database"}, "values": {"gap_slope_with_pressure_meV_per_GPa": -43.8, "gap_slope_with_log_volume_eV": 2.26, "least_direct_gap_slope_with_log_volume_eV": 1.55, "hydrostatic_bulk_modulus_GPa": 51.6}, "ground_state": {"method": "r²SCAN+rVV10", "program": "dft", "energy_above_hull_meV_per_atom": 55, "band_gap_eV": 1.19, "magnetic_order": "none"}, "notes_on_the_results": {"notes": ["With 2% less and more volume (steps of 0.02 in ln V), and the shape and atoms relaxed, the pressure changes by +1.08 and −0.98 GPa, which is a bulk modulus of 51.6 GPa. Each 1% of volume changes a by 0.50%, b by 0.18% and c by 0.33%.", "The r²SCAN+rVV10 gap changes by −46 meV when squeezed and by +44 meV when stretched, so dE/d ln V is 2.26 eV and dE/dP is −43.8 meV per GPa.", "The least direct gap changes by −32 meV when squeezed and by +30 meV when stretched, so its dE/d ln V is 1.55 eV and its dE/dP is −30.1 meV per GPa.", "In this method a strain lowers the structure's energy, so it is mechanically unstable, and these results are for it with its symmetry kept."]}, "run_times": {"this_property": ["r²SCAN+rVV10 relaxation in a fixed cell, 6 runs (10 atoms, 160 k-points): from 6 s (1 step) to 15 s (2 steps) on 16 vCPUs, summing to 68 s.", "r²SCAN+rVV10 single point with band energies, 3 runs (10 atoms, 36 k-points, bands at 34 k-points): 10 to 11 s each on 4 vCPUs (AMD EPYC), summing to 32 s.", "Together these used 20 vCPU-minutes."]}}